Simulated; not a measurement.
{"material": "amorphous SiO₂/largely crystalline HfO₂ with an oxide layer of 75% Mo and 25% Dy", "family": "dipole layers between amorphous silica and largely crystalline hafnia", "design": {"dopant": "Mo", "codopant": "Dy", "share": 25}, "added_cations_1e14_per_cm2": {"Dy": 1.81, "Mo": 5.44}, "method": "Learned potentials made this structure. NEP89 quenched the two films, and PET-MAD relaxed them, and then, with every mass set to 25 u, melted the middle of the stack at 5000 K, held it at 3200 K for 4.5 ps, cooled it to 1400 K in 9 ps and then to 100 K, and relaxed it. r²SCAN in our DFT code at 500 eV (PAW, Γ point, dipole correction) then relaxed it for up to 12 steps, towards 0.12 eV/Å. Atoms tagged 0 stayed where the potentials put them, and those tagged 2 moved as one body. The undoped stacks' and crystalline oxides' values were calculated beforehand in our DFT code, with the same PAW files. A threshold shift is the vacuum step of a blank, which is the same stack with a layer of HfO₂, less this stack's. The learned potential is poor for open 4f shells, so it melted Y in place of Dy, and only the DFT relaxation tells the two apart. There Dy is trivalent, with its 4f electrons held in the core, so their levels are left out of the gap.", "check_against_measurements": "This method missed its check: for six elements, differences between mean shifts were 0.32 V off, where 0.25 was allowed and predicting no change gives 0.44. That supports a large change's direction, and not its size. The other quantities are unchecked. Measured with Dy alone, in other stacks: about −0.25 V from a 1 nm cap, of which an unknown share reached the interface (Van Elshocht et al., Journal of Vacuum Science and Technology B 27, 209, 2009). No measured shift was compared for Mo.", "limits": "There is no silicon channel, gate metal or fixed charge, and the layer was put at the interface by hand. The potentials have no explicit long-range electrostatics. PET-MAD's energies favour large dipoles more than r²SCAN's do, so it probably exaggerates differences between layers. The slab's free faces can set its gap. The melt's height is fixed by an assumed volume for each oxide, which the added thickness mostly repeats.", "note": "This is one small glass. Its step scatters from glass to glass by 0.6 to 1.2 V, depending on the layer, so only the mean of many is a prediction. A state's shares are as our DFT code divides it among the atoms, and another division would give other shares.", "caution": "Some of these results are doubtful; see the notes after them.", "zero_of_the_shifts": "The blank only adds HfO₂ to HfO₂, which should shift nothing, yet its vacuum step lies 0.26 ± 0.05 V from that of the stack with no layer, for an unknown cause. So the zero of these shifts is unsure by about that much, and those from the blank were mostly more negative than the measured ones. This layer's mean shift is negative from the blank and positive from the stack with no layer, so the calculation doesn't show which way it moves a threshold.", "threshold_shift_of_all_cells_V": {"mean": -0.153, "standard_error": 0.077, "cells": 123, "mean_from_the_stack_with_no_layer": 0.105}, "r2SCAN": {"vacuum_step_hafnia_less_silica_eV": -1.257, "slab_gap_eV": 2.029, "highest_filled_state_shares": {"Si": 0.02, "O": 0.96, "Hf": 0.01, "Dy": 0.01, "Mo": 0.01}, "lowest_empty_state_shares": {"Si": 0.02, "O": 0.37, "Hf": 0.0, "Dy": 0.0, "Mo": 0.61}, "threshold_shift_V": -0.222, "largest_force_left_eV_per_angstrom": 0.078, "dopants": {"Dy": {"effective_coordination_number": 5.96, "oxygen_bond_angstrom": 2.269, "share_of_its_oxygens_on_Si": 0.23, "share_of_its_oxygens_on_Hf": 0.77}, "Mo": {"effective_coordination_number": 4.54, "oxygen_bond_angstrom": 1.835, "share_of_its_oxygens_on_Si": 0.2, "share_of_its_oxygens_on_Hf": 0.67}}, "Si_O_Si_bridges": 43, "oxygens_on_one_Si": 10, "O_O_bonds": 0}, "structure_from_the_learned_potentials": {"cell_angstrom": [10.5, 10.5, 30.0], "elements": "Si O Si O O O O O O Si O O Si O O O Si O O O Si O O O Si O O O O O Si O Si Si Si Si Si Si O O O O O Si Si O O O Si O O Si O Si Si O O Si O Si O O O O Si O O O O O Si O O Hf O O O O O O O O Hf Hf O Hf O O Hf O O O O O O O O O Hf Hf Hf Hf Hf Hf Hf O Hf O O O O O Hf Hf Hf Hf O O O Hf O O O Hf O O O Hf O O O O O Hf Hf O O O O Hf O Hf O O O O O O Dy O O O O O O O O O O Mo Mo O Mo O O O Dy O Mo Mo Mo O O", "tags": "00101001100001000111111100000101000011100011011011010110011001000110111021122122111211212121211222121211122111121121221122221122221212211212122111111111111111111111111111111", "positions_angstrom": [[4.132, 8.754, 5.716], [2.688, 8.373, 5.014], [0.823, 10.342, 11.231], [7.721, 10.191, 6.077], [0.628, 8.789, 10.726], [3.812, 10.216, 6.324], [1.936, 1.716, 5.834], [4.024, 2.516, 10.097], [5.727, 8.819, 11.24], [5.612, 3.394, 6.428], [0.353, 2.418, 7.924], [10.269, 0.332, 6.43], [8.254, 7.881, 8.252], [9.355, 3.056, 10.043], [8.756, 3.938, 7.686], [3.432, 5.638, 8.134], [9.342, 2.672, 8.518], [0.658, 3.091, 11.944], [4.347, 5.46, 12.365], [6.593, 2.199, 10.355], [2.578, 9.684, 13.392], [5.594, 4.637, 10.246], [8.51, 2.368, 12.343], [1.368, 6.39, 9.772], [0.407, 1.832, 6.386], [3.043, 1.366, 8.104], [9.001, 9.326, 8.234], [4.945, 4.82, 6.005], [0.233, 7.231, 5.336], [3.344, 9.154, 12.061], [9.237, 6.753, 5.774], [3.53, 7.836, 9.696], [8.638, 3.799, 6.06], [2.546, 6.866, 8.759], [3.883, 5.871, 6.579], [1.753, 7.31, 5.862], [0.64, 7.179, 11.013], [6.952, 2.243, 11.962], [4.314, 10.347, 9.845], [9.83, 2.774, 5.559], [2.514, 5.866, 5.684], [5.71, 3.415, 8.032], [10.014, 7.696, 13.835], [3.105, 1.88, 14.717], [7.04, 8.724, 5.858], [5.622, 4.218, 17.234], [3.133, 10.119, 19.381], [8.46, 1.379, 8.04], [5.485, 3.169, 9.622], [10.007, 0.738, 11.074], [4.424, 7.41, 6.604], [8.1, 7.004, 11.237], [5.634, 8.903, 5.054], [5.753, 4.962, 11.848], [9.864, 2.354, 11.427], [9.16, 6.843, 7.397], [8.917, 5.226, 5.346], [3.316, 1.102, 9.65], [7.804, 7.365, 9.691], [3.354, 1.25, 6.535], [6.888, 8.104, 7.38], [9.66, 6.566, 11.231], [7.098, 3.296, 5.763], [4.581, 2.198, 6.024], [8.854, 0.055, 7.19], [6.468, 0.744, 12.583], [1.972, 0.671, 10.423], [1.863, 7.658, 7.481], [7.064, 5.968, 11.89], [3.442, 2.144, 18.543], [4.188, 8.962, 10.68], [8.114, 7.74, 5.111], [9.194, 1.555, 24.932], [4.278, 6.758, 20.858], [2.823, 5.242, 21.308], [6.385, 1.553, 24.982], [9.195, 5.058, 24.929], [8.023, 8.504, 21.271], [1.455, 3.304, 23.17], [3.951, 8.554, 24.933], [5.787, 6.887, 19.356], [0.169, 5.261, 20.93], [6.852, 8.654, 19.506], [10.49, 10.302, 24.558], [8.244, 10.246, 19.345], [10.037, 3.319, 21.054], [3.946, 1.56, 24.928], [8.097, 5.216, 21.197], [7.823, 1.555, 23.459], [8.801, 2.99, 19.576], [3.986, 6.803, 22.973], [8.339, 4.772, 17.949], [9.201, 8.556, 24.932], [5.416, 5.134, 21.074], [6.115, 3.234, 19.542], [3.942, 5.058, 24.933], [6.384, 5.053, 24.983], [3.98, 3.311, 22.973], [9.601, 6.357, 17.544], [5.24, 6.804, 24.558], [7.038, 1.468, 19.679], [2.574, 5.055, 23.457], [1.71, 5.299, 19.472], [9.436, 6.881, 20.857], [6.858, 5.136, 19.59], [6.706, 3.305, 23.169], [10.492, 6.804, 24.554], [5.678, 10.38, 19.291], [4.168, 2.203, 15.943], [0.222, 1.424, 21.054], [1.646, 2.254, 15.378], [9.232, 3.303, 22.975], [1.633, 8.583, 19.8], [1.694, 1.395, 19.432], [7.822, 5.055, 23.458], [9.546, 10.286, 20.86], [9.234, 10.303, 22.974], [1.136, 5.055, 24.98], [0.366, 7.028, 19.079], [1.022, 4.053, 15.826], [1.135, 1.553, 24.986], [6.392, 8.556, 24.984], [6.709, 10.303, 23.166], [5.235, 3.305, 24.556], [2.861, 8.667, 21.393], [5.45, 8.77, 13.831], [6.71, 6.806, 23.172], [5.242, 10.303, 24.557], [1.459, 10.305, 23.17], [3.985, 10.301, 22.975], [0.561, 10.189, 19.264], [9.235, 6.806, 22.972], [6.835, 8.86, 17.325], [2.578, 8.556, 23.458], [2.571, 1.555, 23.459], [2.864, 1.276, 21.224], [8.07, 1.371, 21.38], [1.461, 6.806, 23.164], [5.348, 1.284, 21.156], [10.486, 3.303, 24.559], [2.925, 4.532, 16.361], [7.827, 8.555, 23.46], [1.142, 8.553, 24.981], [2.898, 7.04, 19.358], [7.773, 1.846, 17.555], [1.182, 10.263, 12.815], [3.527, 4.569, 18.862], [1.39, 3.316, 20.017], [2.445, 4.316, 12.333], [2.227, 8.363, 14.344], [3.338, 2.796, 13.447], [0.554, 6.54, 15.958], [0.142, 8.524, 21.191], [8.121, 6.772, 15.971], [7.794, 9.501, 14.534], [0.473, 4.76, 17.793], [8.02, 8.376, 12.157], [1.244, 5.057, 14.109], [6.193, 3.532, 12.563], [4.074, 3.512, 17.311], [8.039, 8.542, 16.073], [3.265, 0.286, 14.328], [6.623, 9.408, 12.82], [8.317, 7.037, 19.101], [0.126, 2.045, 17.944], [9.519, 3.524, 15.93], [4.154, 3.34, 20.702], [5.295, 8.736, 21.05], [0.981, 7.005, 14.243], [4.31, 10.329, 20.799], [9.122, 2.96, 17.607], [9.565, 8.684, 16.906], [1.497, 6.706, 12.318]]}, "structure_after_r2SCAN": {"cell_angstrom": [10.5, 10.5, 30.0], "elements": "Si O Si O O O O O O Si O O Si O O O Si O O O Si O O O Si O O O O O Si O Si Si Si Si Si Si O O O O O Si Si O O O Si O O Si O Si Si O O Si O Si O O O O Si O O O O O Si O O Hf O O O O O O O O Hf Hf O Hf O O Hf O O O O O O O O O Hf Hf Hf Hf Hf Hf Hf O Hf O O O O O Hf Hf Hf Hf O O O Hf O O O Hf O O O Hf O O O O O Hf Hf O O O O Hf O Hf O O O O O O Dy O O O O O O O O O O Mo Mo O Mo O O O Dy O Mo Mo Mo O O", "tags": "00101001100001000111111100000101000011100011011011010110011001000110111021122122111211212121211222121211122111121121221122221122221212211212122111111111111111111111111111111", "positions_angstrom": [[4.132, 8.754, 5.716], [2.688, 8.373, 5.014], [0.846, 10.318, 11.214], [7.721, 10.191, 6.077], [0.641, 8.774, 10.685], [3.812, 10.216, 6.324], [1.936, 1.716, 5.834], [4.043, 2.507, 10.094], [5.766, 8.803, 11.214], [5.612, 3.394, 6.428], [0.353, 2.418, 7.924], [10.269, 0.332, 6.43], [8.254, 7.881, 8.252], [9.358, 3.045, 10.045], [8.756, 3.938, 7.686], [3.432, 5.638, 8.134], [9.342, 2.672, 8.518], [0.697, 3.042, 11.908], [4.39, 5.434, 12.377], [6.611, 2.18, 10.359], [2.618, 9.656, 13.365], [5.63, 4.616, 10.262], [8.546, 2.336, 12.341], [1.35, 6.366, 9.726], [0.407, 1.832, 6.386], [3.043, 1.366, 8.104], [9.001, 9.326, 8.234], [4.945, 4.82, 6.005], [0.233, 7.231, 5.336], [3.382, 9.149, 12.031], [9.237, 6.753, 5.774], [3.533, 7.825, 9.698], [8.638, 3.799, 6.06], [2.546, 6.866, 8.759], [3.883, 5.871, 6.579], [1.753, 7.31, 5.862], [0.646, 7.166, 10.963], [6.987, 2.223, 11.963], [4.341, 10.333, 9.813], [9.83, 2.774, 5.559], [2.514, 5.866, 5.684], [5.71, 3.415, 8.032], [10.095, 7.608, 13.819], [3.235, 1.854, 14.601], [7.04, 8.724, 5.858], [5.901, 4.08, 17.051], [3.459, 10.138, 19.316], [8.46, 1.379, 8.04], [5.511, 3.157, 9.623], [10.029, 0.711, 11.048], [4.424, 7.41, 6.604], [8.123, 6.998, 11.229], [5.634, 8.903, 5.054], [5.799, 4.946, 11.864], [9.887, 2.323, 11.41], [9.16, 6.843, 7.397], [8.917, 5.226, 5.346], [3.339, 1.087, 9.643], [7.817, 7.337, 9.682], [3.354, 1.25, 6.535], [6.888, 8.104, 7.38], [9.681, 6.546, 11.223], [7.098, 3.296, 5.763], [4.581, 2.198, 6.024], [8.854, 0.055, 7.19], [6.503, 0.734, 12.591], [2.002, 0.647, 10.419], [1.863, 7.658, 7.481], [7.101, 5.96, 11.9], [3.757, 2.126, 18.435], [4.231, 8.949, 10.66], [8.114, 7.74, 5.111], [9.556, 1.581, 24.861], [4.609, 6.796, 20.791], [3.169, 5.263, 21.223], [6.747, 1.579, 24.911], [9.557, 5.084, 24.858], [8.38, 8.535, 21.21], [1.817, 3.33, 23.099], [4.312, 8.58, 24.862], [6.106, 6.912, 19.301], [0.526, 5.288, 20.85], [7.175, 8.677, 19.471], [10.851, 10.328, 24.487], [8.559, 10.272, 19.282], [10.425, 3.34, 21.004], [4.307, 1.586, 24.857], [8.445, 5.252, 21.158], [8.184, 1.581, 23.388], [9.163, 3.025, 19.545], [4.348, 6.829, 22.902], [8.622, 4.784, 17.936], [9.563, 8.582, 24.861], [5.744, 5.161, 21.028], [6.457, 3.281, 19.479], [4.304, 5.084, 24.862], [6.746, 5.079, 24.912], [4.342, 3.337, 22.902], [9.866, 6.352, 17.497], [5.601, 6.83, 24.488], [7.35, 1.499, 19.629], [2.936, 5.082, 23.386], [2.054, 5.314, 19.379], [9.792, 6.903, 20.796], [7.193, 5.174, 19.581], [7.067, 3.331, 23.098], [10.854, 6.83, 24.483], [5.989, 10.401, 19.253], [4.342, 2.196, 15.771], [0.569, 1.439, 20.982], [1.814, 2.305, 15.268], [9.593, 3.329, 22.904], [1.96, 8.602, 19.727], [2.017, 1.405, 19.346], [8.184, 5.081, 23.387], [9.877, 10.307, 20.784], [9.596, 10.329, 22.904], [1.498, 5.081, 24.909], [0.683, 7.052, 18.984], [1.26, 4.115, 15.769], [1.497, 1.579, 24.915], [6.753, 8.582, 24.913], [7.07, 10.33, 23.095], [5.596, 3.331, 24.485], [3.215, 8.689, 21.313], [5.466, 8.787, 13.81], [7.072, 6.832, 23.101], [5.604, 10.329, 24.486], [1.82, 10.331, 23.099], [4.347, 10.327, 22.904], [0.876, 10.202, 19.197], [9.597, 6.832, 22.901], [7.106, 8.861, 17.297], [2.939, 8.582, 23.388], [2.933, 1.581, 23.388], [3.215, 1.287, 21.151], [8.412, 1.39, 21.31], [1.823, 6.832, 23.093], [5.67, 1.344, 21.085], [10.847, 3.329, 24.488], [3.167, 4.54, 16.265], [8.189, 8.581, 23.389], [1.504, 8.579, 24.91], [3.223, 7.054, 19.292], [8.079, 1.865, 17.533], [1.211, 10.221, 12.796], [3.86, 4.571, 18.74], [1.782, 3.325, 19.972], [2.544, 4.206, 12.211], [2.31, 8.324, 14.306], [3.459, 2.651, 13.244], [0.742, 6.4, 15.861], [0.494, 8.543, 21.125], [8.307, 6.73, 15.976], [7.872, 9.423, 14.471], [0.745, 4.751, 17.768], [8.061, 8.374, 12.119], [1.459, 5.025, 13.986], [6.255, 3.523, 12.572], [4.327, 3.477, 17.177], [8.254, 8.498, 16.012], [3.32, 0.235, 14.308], [6.66, 9.394, 12.812], [8.632, 7.057, 19.068], [0.449, 2.052, 17.885], [9.761, 3.562, 15.911], [4.475, 3.366, 20.608], [5.642, 8.762, 21.009], [1.103, 6.947, 14.132], [4.647, 10.363, 20.728], [9.433, 2.97, 17.586], [9.816, 8.664, 16.774], [1.558, 6.716, 12.236]]}, "notes_on_the_results": {"known_limit": "Where our DFT code holds a lanthanide's 4f shell in the core, it uses pslibrary's PAW files with an added f projector. That projector was set by agreement with VASP, so a repeat in VASP isn't wholly independent. "}, "run_times": ["melt and quench of 2 cells with the learned potential PET-MAD, 64 runs (173 atoms): 3,286 to 8,444 s each on 4 vCPUs (AMD EPYC, Intel Xeon).", "r²SCAN relaxation in our DFT code, 126 runs (173 atoms): 131 to 970 s each on 16 vCPUs (AMD EPYC, Intel Xeon).", "HSE06 single point in our DFT code, 4 runs (173 atoms): 811 to 1,374 s each on 16 vCPUs (AMD EPYC, Intel Xeon)."]}